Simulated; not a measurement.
{"formula": "Ag2Au4Zn3", "space_group": "C2/m", "property": "plasma frequency and Fermi velocity", "method": {"name": "r²SCAN", "program": "The DFT code and BoltzTraP2 26.3.1", "known_error": "In our tests on 28 metals, its plasma frequencies missed the measured ones by 13% in the median and were mostly too high, most of all in the magnets Fe and FeSn, at 1.7 and 2.6 times the measured."}, "notes": ["BoltzTraP2 interpolated the bands from 3186 irreducible k-points. The sums over the Fermi surface are at 300 K, without spin–orbit coupling. The plasma frequency is Drude's, unscreened. All electrons are taken to have one mean free path λ, which isn't calculated. Correlations that make electrons heavier are left out."], "structure": {"cell": {"a": 9.189, "b": 4.186, "c": 8.345, "beta": 114.26}, "sites": [["Ag", "4i", 0.3271, 0, 0.772], ["Au", "4i", 0.0247, 0, 0.3414], ["Au", "4i", 0.3281, 0, 0.1189], ["Zn", "2a", 0, 0, 0], ["Zn", "4i", 0.3424, 0, 0.4458]], "relaxed_in": "r²SCAN", "starting_structure": "a calculated one from the Alexandria database"}, "values": {"plasma_frequency_eV": 7.33, "rms_fermi_velocity_1e5_m_per_s": 11.9, "resistivity_times_mean_free_path_1e-16_ohm_m2": 11.4, "lowest_plasma_frequency_eV": 6.97, "highest_plasma_frequency_eV": 7.62, "resistivity_times_mean_free_path_along_best_axis_1e-16_ohm_m2": 10.7, "resistivity_times_mean_free_path_along_worst_axis_1e-16_ohm_m2": 12.6}, "ground_state": {"method": "r²SCAN", "program": "dft", "energy_above_hull_meV_per_atom": 29, "magnetic_order": "none"}, "notes_on_the_results": {"notes": ["The plasma frequency is 7.62 eV along b, 7.37 at 2° from [10−1] and 6.97 at 8° from [101], with a root mean square of 7.33. On their own k-mesh, these sums have 0.23 states per eV and atom at the Fermi level.", "The resistivity times λ is 10.7 × 10⁻¹⁶ Ω m² along b, 11.2 at 7° from [10−1] and 12.6 at 14° from [101], with a harmonic mean of 11.4."]}, "run_times": {"this_property": ["r²SCAN single point with band energies, 9 runs (9 atoms, 288 k-points): from 12 s (bands at 148 k-points) to 27 s (bands at 1,130 k-points) on 16 vCPUs (AMD EPYC), summing to 3.1 min.", "BoltzTraP2, band interpolation and Boltzmann transport, 3 runs (9 atoms, 5 bands): from 17 s (148 irreducible k-points) to 19 s (404 irreducible k-points) on 4 vCPUs (AMD EPYC), summing to 53 s.", "BoltzTraP2, band interpolation and Boltzmann transport (9 atoms, 5 bands, 3,186 irreducible k-points): 29 s on 32 vCPUs (Intel Xeon).", "Together these used 69 vCPU-minutes."]}}